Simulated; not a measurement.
{"material": "Ta₂Co on β-Ga₂O₃(010)", "family": "contacts to zinc oxide and gallium oxide", "design": {"semiconductor": "beta-Ga2O3", "face": "(010)", "contact": "Ta2Co"}, "name": "Ta₂Co on β-Ga₂O₃(010)", "semiconductor": "beta-Ga2O3", "semiconductor_face": "(010)", "contact": "Ta2Co", "contact_structure": "relaxed from COD 1524529", "contact_space_group": "I4/mcm", "spin": "none, so any magnetic order is left out", "terminating_element": null, "segregated_element": null, "method": "Periodic cells of alternating semiconductor and contact, each with two interfaces and its own orientation of the contact, which takes the strain. The learned potential PET-MAD chose each cell's endings and arrangement. The DFT code then relaxed all but the semiconductor's middle in r²SCAN (PAW, 480 eV). A barrier joins r²SCAN's Fermi level to the bulk's HSE06 band edges through the electrostatic potential in that middle. It and the interface energy are means of the cell's two interfaces. The interface energy is against the bulk semiconductor and the strained contact, whose strain energy is the learned potential's, at the chemical potentials given, which are in the middle of any range that is left free, and against the pure element for any added atoms. That with no reservoir has each cell at the potentials that favour it least, of those that the two crystals allow. A relaxation has settled once its forces are under 0.12 eV/Å and the next step promises under 0.03 eV, or once they are under 0.35 eV/Å and two steps have gained under 0.03 eV.", "check_against_measurements": {"summary": "This method failed its comparison with measurements on such contacts. Against published electron barriers of 28 contacts on ZnO and β-Ga₂O₃, it was 0.57 eV off (root mean square), and 0.28 eV too low on average. The difference between two contacts was 0.75 eV off, which is worse than the 0.25 eV of predicting none, as it makes barriers vary with the metal far more than measured ones do. Compounds and interface energies are unchecked. That comparison came before the search was made to favour stoichiometric faces, and a rerun of most of its cases was still worse than predicting none. The calculated gaps of ZnO and β-Ga₂O₃ are only 2.50 and 4.19 eV, against a measured 3.35 (as quoted in Allen's thesis, University of Canterbury, 2008) and 4.88 (as quoted by Mock et al., Physical Review B 96, 245205, 2017), so hole barriers are probably too low. So these values are this method's, and aren't known to be a real contact's.", "properties": {}}, "notes": ["with one cell, the barrier is that of the arrangement found, and another search could give a different one", "every interface is clean and at 0 K; the search lets the outer 3 to 4 Å of each crystal mix, which for a reactive metal can take up most or all of the contact, as that may be only 11 Å thick", "the search is short and can miss the lowest arrangement, and the barriers have no image lowering or band bending", "the k-mesh is shifted to leave out the zone's centre, so states at a band's very edge aren't sampled; a negative barrier means that the Fermi level lies in the band, and its size is rough", "in choosing the cells, any more or less O than a stoichiometric face has was priced at whichever end of the semiconductor's range of chemical potentials favours it least"], "caution": "Some of these results are doubtful; see the notes after them.", "electron_barrier_eV": -0.05, "hole_barrier_eV": 4.24, "hse06_band_gap_eV": 4.19, "interface_energy_J_per_m2": 0.79, "interface_energy_with_no_reservoir_J_per_m2": 1.19, "values_are": "means over the cells", "cells_without_a_result": 0, "barrier_standard_error_eV": 0.27, "barrier_standard_error_is": "from the 0.27 eV by which such a contact's cells usually scatter", "chemical_potentials_against_the_elements_eV": {"Ga": -2.61, "O": -1.74, "Ta": -0.14, "Co": -0.28}, "cells": [{"contact_face": "(101)", "contact_strains_percent": [1.1, -4.5], "area_angstrom2": 69.1, "formula": "Co24Ga60O92Ta48", "electron_barrier_eV": -0.05, "hole_barrier_eV": 4.24, "interface_energy_J_per_m2": 0.79, "rough_electron_barriers_at_the_semiconductors_upper_and_lower_faces_from_the_field_in_its_middle_eV": [-0.14, 0.04], "k_mesh": [6, 2, 1], "largest_force_eV_per_angstrom": 0.061, "relaxation_settled": true, "thickest_mixed_layer_angstrom": 0.3, "contact_atoms": 72, "contact_atoms_over_3.6_angstrom_from_the_semiconductors": 47, "structure_from_the_learned_potential": {"lattice_angstrom": [[5.808, 0.0, 0.0], [2.884, 11.902, 0.0], [-0.312, 5.485, 39.311]], "species": ["Ta", "Ta", "Ta", "Co", "Co", "Co", "Ta", "Ta", "Ta", "Ta", "Ta", "Co", "Co", "Co", "O", "Ta", "Ta", "Ta", "Ta", "O", "Ga", "O", "O", "Ga", "O", "Ga", "O", "Ga", "O", "Ga", "O", "O", "O", "Ga", "O", "O", "O", "Ga", "Ga", "O", "O", "Ga", "O", "O", "O", "Ga", "Ga", "Ga", "O", "Ga", "Ga", "Ga", "Ga", "O", "O", "O", "O", "O", "O", "Ga", "Ga", "Ga", "Ga", "O", "O", "O", "O", "O", "O", "Ga", "Ga", "Ga", "Ga", "O", "O", "O", "O", "O", "O", "Ga", "Ga", "Ga", "Ga", "O", "O", "O", "O", "O", "O", "Ga", "Ga", "Ga", "Ga", "O", "O", "O", "O", "O", "O", "Ga", "Ga", "Ga", "Ga", "O", "O", "O", "O", "O", "O", "Ga", "Ga", "Ga", "Ga", "O", "O", "O", "O", "O", "O", "Ga", "Ga", "Ga", "Ga", "O", "O", "O", "O", "O", "O", "Ga", "Ga", "Ga", "Ga", "O", "O", "O", "O", "O", "O", "Ga", "Ga", "O", "O", "Ga", "O", "Ga", "O", "O", "O", "Ga", "Ga", "O", "O", "O", "O", "Ga", "O", "O", "Ga", "O", "Ga", "Ga", "O", "O", "Ga", "Ga", "O", "O", "Ta", "Ta", "O", "Ta", "O", "Co", "Co", "Co", "Ta", "Ta", "Ta", "Ta", "Ta", "Ta", "Co", "Co", "Co", "Ta", "Ta", "Ta", "Ta", "Ta", "Ta", "Co", "Co", "Co", "Ta", "Ta", "Ta", "Ta", "Ta", "Ta", "Co", "Co", "Co", "Ta", "Ta", "Ta", "Ta", "Ta", "Ta", "Co", "Co", "Co", "Ta", "Ta", "Ta", "Ta", "Ta", "Ta", "Co", "Co", "Co", "Ta", "Ta", "Ta"], "cartesian_positions_angstrom": [[6.446, 8.871, -15.197], [0.537, 0.899, -15.088], [3.533, 4.929, -14.982], [1.557, 3.351, -14.737], [4.447, 7.413, -14.681], [7.173, 11.3, -14.634], [3.468, 1.754, -14.542], [3.546, 9.818, -14.492], [6.42, 5.704, -14.429], [2.417, 7.334, -13.181], [5.34, 3.228, -13.129], [7.197, 9.622, -12.9], [1.496, 1.755, -12.874], [4.637, 5.917, -12.706], [4.296, 10.276, -12.573], [5.198, 8.37, -12.435], [2.599, 3.89, -12.383], [5.812, 11.662, -12.333], [2.89, 11.733, -12.271], [4.249, 3.305, -11.525], [6.322, 5.73, -11.05], [1.801, 7.318, -10.968], [4.308, 0.419, -10.991], [3.581, 6.558, -10.747], [4.404, 11.746, -10.611], [7.566, 9.41, -10.653], [1.819, 4.346, -10.567], [1.375, 1.89, -10.587], [4.643, 8.197, -10.469], [4.343, 1.171, -9.268], [2.753, 2.152, -9.211], [5.95, 6.01, -9.168], [5.984, 1.983, -9.156], [4.421, 10.655, -9.132], [6.085, 9.775, -9.12], [2.784, 9.817, -9.122], [3.192, 5.982, -9.02], [2.818, 4.127, -8.93], [5.67, 7.861, -8.891], [4.323, 0.101, -7.743], [4.407, 11.798, -7.665], [5.736, 4.9, -7.684], [4.188, 3.913, -7.613], [7.129, 8.011, -7.566], [1.504, 3.882, -7.579], [2.901, 7.065, -7.568], [7.355, 10.062, -7.597], [1.332, 1.831, -7.57], [4.47, 8.014, -7.477], [4.358, 10.83, -6.071], [4.335, 1.037, -6.112], [2.98, 4.054, -6.023], [5.736, 7.832, -5.999], [2.731, 9.984, -6.102], [5.948, 1.915, -6.097], [5.954, 9.865, -6.101], [2.75, 2.044, -6.134], [2.838, 5.984, -6.085], [5.813, 5.891, -6.122], [5.802, 4.873, -4.557], [2.89, 7.029, -4.557], [7.328, 10.013, -4.557], [1.364, 1.888, -4.557], [4.192, 3.996, -4.557], [4.5, 7.906, -4.557], [1.58, 3.888, -4.557], [7.111, 8.013, -4.557], [4.309, 0.045, -4.557], [4.382, 11.857, -4.557], [4.339, 10.824, -3.038], [4.352, 1.078, -3.038], [2.982, 4.062, -3.038], [5.709, 7.839, -3.038], [2.729, 9.947, -3.038], [5.962, 1.955, -3.038], [5.926, 9.839, -3.038], [2.766, 2.062, -3.038], [2.847, 5.996, -3.038], [5.844, 5.906, -3.038], [5.802, 4.873, -1.519], [2.89, 7.029, -1.519], [7.328, 10.013, -1.519], [1.364, 1.888, -1.519], [4.192, 3.996, -1.519], [4.5, 7.906, -1.519], [1.58, 3.888, -1.519], [7.111, 8.013, -1.519], [4.309, 0.045, -1.519], [4.382, 11.857, -1.519], [4.339, 10.824, 0.0], [4.352, 1.078, 0.0], [2.982, 4.062, 0.0], [5.709, 7.839, 0.0], [2.729, 9.947, 0.0], [5.962, 1.955, 0.0], [5.926, 9.839, 0.0], [2.766, 2.062, 0.0], [2.847, 5.996, 0.0], [5.844, 5.906, 0.0], [5.802, 4.873, 1.519], [2.89, 7.029, 1.519], [7.328, 10.013, 1.519], [1.364, 1.888, 1.519], [4.192, 3.996, 1.519], [4.5, 7.906, 1.519], [1.58, 3.888, 1.519], [7.111, 8.013, 1.519], [4.309, 0.045, 1.519], [4.382, 11.857, 1.519], [4.339, 10.824, 3.038], [4.352, 1.078, 3.038], [2.982, 4.062, 3.038], [5.709, 7.839, 3.038], [2.729, 9.947, 3.038], [5.962, 1.955, 3.038], [5.926, 9.839, 3.038], [2.766, 2.062, 3.038], [2.847, 5.996, 3.038], [5.844, 5.906, 3.038], [5.802, 4.873, 4.557], [2.89, 7.029, 4.557], [7.328, 10.013, 4.557], [1.364, 1.888, 4.557], [4.192, 3.996, 4.557], [4.5, 7.906, 4.557], [1.58, 3.888, 4.557], [7.111, 8.013, 4.557], [4.309, 0.045, 4.557], [4.382, 11.857, 4.557], [4.346, 10.835, 6.068], [4.341, 1.027, 6.139], [2.973, 4.06, 6.004], [5.725, 7.831, 6.008], [2.725, 9.979, 6.098], [5.953, 1.917, 6.104], [5.938, 9.855, 6.126], [2.754, 2.029, 6.115], [2.869, 6.004, 6.108], [5.86, 5.901, 6.097], [7.328, 10.069, 7.571], [1.361, 1.827, 7.568], [7.157, 8.016, 7.54], [4.208, 3.932, 7.505], [5.798, 4.824, 7.586], [1.579, 3.881, 7.604], [2.935, 7.028, 7.639], [4.514, 7.956, 7.591], [4.39, 11.79, 7.657], [4.332, 0.092, 7.804], [5.865, 7.755, 8.9], [2.999, 4.108, 8.918], [2.729, 9.762, 9.085], [5.636, 5.896, 9.08], [2.723, 2.076, 9.103], [6.005, 2.032, 9.129], [4.318, 10.701, 9.138], [2.745, 5.998, 9.158], [5.912, 9.731, 9.215], [4.378, 1.234, 9.347], [4.01, 3.92, 10.46], [1.454, 1.835, 10.549], [7.411, 9.732, 10.582], [6.843, 7.727, 10.594], [4.086, 11.722, 10.633], [5.262, 5.359, 10.812], [2.507, 6.456, 11.015], [4.312, 0.83, 11.204], [1.37, 4.859, 11.296], [2.947, 11.88, 12.296], [3.219, 3.903, 12.376], [5.005, 9.572, 12.49], [6.04, 7.86, 12.538], [5.216, 3.201, 12.547], [4.139, 6.374, 12.666], [1.22, 2.313, 12.756], [7.027, 10.212, 12.781], [3.147, 0.88, 13.017], [3.18, 8.743, 13.278], [6.191, 4.781, 13.341], [5.02, 2.299, 14.407], [5.103, 10.335, 14.496], [2.23, 6.333, 14.532], [1.186, 0.7, 14.609], [4.106, 4.768, 14.737], [7.035, 8.676, 14.76], [2.184, 3.171, 15.063], [7.933, 11.121, 15.076], [5.08, 7.103, 15.178], [3.191, 8.722, 16.386], [3.164, 0.772, 16.353], [6.098, 4.708, 16.382], [7.041, 7.151, 16.747], [4.093, 11.123, 16.709], [4.125, 3.163, 16.694], [6.091, 9.55, 17.085], [6.091, 1.604, 17.016], [3.19, 5.562, 17.093], [5.066, 7.15, 18.339], [7.967, 11.121, 18.342], [2.166, 3.157, 18.314], [7.026, 5.579, 18.672], [4.122, 9.563, 18.689], [4.143, 1.605, 18.659], [2.165, 8.0, 19.025], [2.182, 0.058, 19.015], [5.075, 4.01, 19.006], [6.08, 9.561, 20.311], [6.097, 1.615, 20.299], [3.186, 5.586, 20.25], [4.119, 8.0, 20.652], [7.02, 11.956, 20.642], [1.215, 4.017, 20.613], [3.187, 10.411, 20.994], [3.188, 2.446, 20.951], [6.069, 6.431, 20.958], [2.146, 8.003, 22.218], [5.074, 11.952, 22.292], [5.052, 4.03, 22.235], [4.117, 6.413, 22.587], [7.054, 10.394, 22.617], [1.236, 2.472, 22.59], [5.076, 8.845, 22.958], [5.126, 0.877, 22.942], [2.154, 4.88, 22.831]]}, "structure_relaxed_in_r2scan": {"lattice_angstrom": [[5.808, 0.0, 0.0], [2.884, 11.902, 0.0], [-0.301, 5.52, 39.313]], "species": ["Ta", "Ta", "Ta", "Co", "Co", "Co", "Ta", "Ta", "Ta", "Ta", "Ta", "Co", "Co", "Co", "O", "Ta", "Ta", "Ta", "Ta", "O", "Ga", "O", "O", "Ga", "O", "Ga", "O", "Ga", "O", "Ga", "O", "O", "O", "Ga", "O", "O", "O", "Ga", "Ga", "O", "O", "Ga", "O", "O", "O", "Ga", "Ga", "Ga", "O", "Ga", "Ga", "Ga", "Ga", "O", "O", "O", "O", "O", "O", "Ga", "Ga", "Ga", "Ga", "O", "O", "O", "O", "O", "O", "Ga", "Ga", "Ga", "Ga", "O", "O", "O", "O", "O", "O", "Ga", "Ga", "Ga", "Ga", "O", "O", "O", "O", "O", "O", "Ga", "Ga", "Ga", "Ga", "O", "O", "O", "O", "O", "O", "Ga", "Ga", "Ga", "Ga", "O", "O", "O", "O", "O", "O", "Ga", "Ga", "Ga", "Ga", "O", "O", "O", "O", "O", "O", "Ga", "Ga", "Ga", "Ga", "O", "O", "O", "O", "O", "O", "Ga", "Ga", "Ga", "Ga", "O", "O", "O", "O", "O", "O", "Ga", "Ga", "O", "O", "Ga", "O", "Ga", "O", "O", "O", "Ga", "Ga", "O", "O", "O", "O", "Ga", "O", "O", "Ga", "O", "Ga", "Ga", "O", "O", "Ga", "Ga", "O", "O", "Ta", "Ta", "O", "Ta", "O", "Co", "Co", "Co", "Ta", "Ta", "Ta", "Ta", "Ta", "Ta", "Co", "Co", "Co", "Ta", "Ta", "Ta", "Ta", "Ta", "Ta", "Co", "Co", "Co", "Ta", "Ta", "Ta", "Ta", "Ta", "Ta", "Co", "Co", "Co", "Ta", "Ta", "Ta", "Ta", "Ta", "Ta", "Co", "Co", "Co", "Ta", "Ta", "Ta", "Ta", "Ta", "Ta", "Co", "Co", "Co", "Ta", "Ta", "Ta"], "cartesian_positions_angstrom": [[6.47, 8.797, -15.151], [0.54, 0.827, -15.087], [3.513, 4.84, -15.076], [1.532, 3.301, -14.817], [4.465, 7.287, -14.653], [7.142, 11.227, -14.684], [3.43, 1.668, -14.521], [3.548, 9.75, -14.433], [6.413, 5.694, -14.377], [2.419, 7.276, -13.202], [5.303, 3.199, -13.258], [7.174, 9.652, -12.911], [1.484, 1.776, -12.902], [4.548, 5.669, -12.578], [4.317, 10.234, -12.541], [5.234, 8.258, -12.478], [2.477, 3.964, -12.51], [5.859, 11.613, -12.306], [2.934, 11.739, -12.287], [4.292, 3.839, -11.663], [6.379, 5.764, -11.074], [1.758, 7.396, -10.862], [4.331, 0.384, -10.937], [3.544, 6.621, -10.736], [4.421, 11.768, -10.595], [7.603, 9.413, -10.688], [1.791, 4.302, -10.56], [1.35, 1.935, -10.635], [4.634, 8.187, -10.465], [4.35, 1.157, -9.256], [2.766, 2.153, -9.176], [5.95, 6.016, -9.142], [5.973, 2.012, -9.134], [4.412, 10.678, -9.143], [6.046, 9.778, -9.042], [2.785, 9.82, -9.089], [3.179, 5.971, -9.021], [2.825, 4.118, -8.967], [5.666, 7.867, -8.909], [4.331, 0.101, -7.713], [4.4, 11.815, -7.649], [5.749, 4.908, -7.687], [4.189, 3.936, -7.598], [7.127, 8.004, -7.526], [1.526, 3.895, -7.557], [2.895, 7.049, -7.577], [7.358, 10.058, -7.607], [1.336, 1.844, -7.597], [4.47, 7.983, -7.467], [4.358, 10.833, -6.089], [4.344, 1.049, -6.12], [2.984, 4.055, -6.056], [5.736, 7.832, -6.026], [2.726, 9.996, -6.079], [5.962, 1.915, -6.081], [5.949, 9.864, -6.057], [2.756, 2.047, -6.097], [2.836, 5.984, -6.067], [5.814, 5.888, -6.099], [5.802, 4.873, -4.557], [2.89, 7.029, -4.557], [7.328, 10.013, -4.557], [1.364, 1.888, -4.557], [4.192, 3.996, -4.557], [4.5, 7.906, -4.557], [1.58, 3.888, -4.557], [7.111, 8.013, -4.557], [4.309, 0.045, -4.557], [4.382, 11.857, -4.557], [4.339, 10.824, -3.038], [4.352, 1.078, -3.038], [2.982, 4.062, -3.038], [5.709, 7.839, -3.038], [2.729, 9.947, -3.038], [5.962, 1.955, -3.038], [5.926, 9.839, -3.038], [2.766, 2.062, -3.038], [2.847, 5.996, -3.038], [5.844, 5.906, -3.038], [5.802, 4.873, -1.519], [2.89, 7.029, -1.519], [7.328, 10.013, -1.519], [1.364, 1.888, -1.519], [4.192, 3.996, -1.519], [4.5, 7.906, -1.519], [1.58, 3.888, -1.519], [7.111, 8.013, -1.519], [4.309, 0.045, -1.519], [4.382, 11.857, -1.519], [4.339, 10.824, 0.0], [4.352, 1.078, 0.0], [2.982, 4.062, 0.0], [5.709, 7.839, 0.0], [2.729, 9.947, 0.0], [5.962, 1.955, 0.0], [5.926, 9.839, 0.0], [2.766, 2.062, 0.0], [2.847, 5.996, 0.0], [5.844, 5.906, 0.0], [5.802, 4.873, 1.519], [2.89, 7.029, 1.519], [7.328, 10.013, 1.519], [1.364, 1.888, 1.519], [4.192, 3.996, 1.519], [4.5, 7.906, 1.519], [1.58, 3.888, 1.519], [7.111, 8.013, 1.519], [4.309, 0.045, 1.519], [4.382, 11.857, 1.519], [4.339, 10.824, 3.038], [4.352, 1.078, 3.038], [2.982, 4.062, 3.038], [5.709, 7.839, 3.038], [2.729, 9.947, 3.038], [5.962, 1.955, 3.038], [5.926, 9.839, 3.038], [2.766, 2.062, 3.038], [2.847, 5.996, 3.038], [5.844, 5.906, 3.038], [5.802, 4.873, 4.557], [2.89, 7.029, 4.557], [7.328, 10.013, 4.557], [1.364, 1.888, 4.557], [4.192, 3.996, 4.557], [4.5, 7.906, 4.557], [1.58, 3.888, 4.557], [7.111, 8.013, 4.557], [4.309, 0.045, 4.557], [4.382, 11.857, 4.557], [4.339, 10.834, 6.087], [4.34, 1.033, 6.15], [2.968, 4.068, 6.026], [5.722, 7.834, 6.037], [2.711, 9.992, 6.084], [5.956, 1.91, 6.077], [5.933, 9.86, 6.088], [2.753, 2.031, 6.073], [2.868, 6.013, 6.091], [5.853, 5.902, 6.079], [7.323, 10.072, 7.6], [1.354, 1.838, 7.575], [7.14, 8.014, 7.522], [4.204, 3.956, 7.489], [5.795, 4.845, 7.6], [1.577, 3.899, 7.557], [2.924, 7.029, 7.651], [4.512, 7.941, 7.572], [4.379, 11.801, 7.646], [4.325, 0.1, 7.779], [5.853, 7.776, 8.924], [2.991, 4.127, 8.92], [2.751, 9.772, 9.071], [5.638, 5.908, 9.079], [2.71, 2.094, 9.051], [5.979, 2.059, 9.082], [4.328, 10.74, 9.173], [2.728, 6.001, 9.14], [5.926, 9.767, 9.158], [4.36, 1.255, 9.334], [4.01, 3.932, 10.433], [1.419, 1.863, 10.55], [7.448, 9.741, 10.614], [6.831, 7.766, 10.579], [4.105, 11.779, 10.635], [5.268, 5.367, 10.83], [2.515, 6.463, 11.079], [4.297, 0.831, 11.144], [1.415, 4.843, 11.28], [2.924, 11.924, 12.366], [3.242, 3.907, 12.368], [5.026, 9.571, 12.459], [6.056, 7.871, 12.566], [5.214, 3.229, 12.497], [4.179, 6.365, 12.682], [1.211, 2.285, 12.78], [7.086, 10.212, 12.817], [3.153, 0.897, 12.932], [3.218, 8.717, 13.3], [6.234, 4.789, 13.323], [4.999, 2.299, 14.377], [5.125, 10.364, 14.468], [2.241, 6.305, 14.526], [1.159, 0.688, 14.647], [4.132, 4.738, 14.771], [7.04, 8.676, 14.773], [2.177, 3.136, 15.035], [7.94, 11.105, 15.109], [5.107, 7.117, 15.166], [3.24, 8.692, 16.374], [3.182, 0.756, 16.357], [6.139, 4.711, 16.361], [7.063, 7.151, 16.766], [4.093, 11.105, 16.718], [4.146, 3.167, 16.708], [6.115, 9.572, 17.088], [6.1, 1.592, 17.014], [3.236, 5.568, 17.086], [5.078, 7.149, 18.342], [7.963, 11.116, 18.365], [2.161, 3.141, 18.305], [7.033, 5.556, 18.684], [4.127, 9.552, 18.692], [4.152, 1.604, 18.667], [2.155, 7.982, 19.032], [2.174, 0.056, 19.008], [5.071, 3.995, 19.012], [6.092, 9.544, 20.302], [6.128, 1.583, 20.311], [3.195, 5.552, 20.268], [4.117, 7.968, 20.632], [7.025, 11.951, 20.645], [1.228, 3.976, 20.628], [3.197, 10.384, 21.01], [3.216, 2.434, 20.96], [6.068, 6.399, 20.971], [2.116, 7.954, 22.216], [5.068, 11.926, 22.285], [5.046, 3.996, 22.263], [4.093, 6.385, 22.57], [7.035, 10.381, 22.595], [1.248, 2.432, 22.628], [5.047, 8.803, 22.943], [5.123, 0.852, 22.969], [2.144, 4.829, 22.866]]}}], "notes_on_the_results": {"notes": ["at electron barriers under 0.31 eV the Fermi level is inside r²SCAN's own conduction band, whose electrons may hold the barrier up", "the search could add or remove atoms at the chemical potentials given, as if from a reservoir, and the interface energy includes what that gained; had the two crystals been their only source, with pure elements left over, the same cells would give 1.19 J/m², or less if those elements reacted in turn", "the valence edge is the highest level on the k-mesh, without spin–orbit coupling, so the gap and the hole barrier may be a little over this method's converged values"]}, "run_times": ["structure search with the learned potential PET-MAD (224 atoms): 653 s on 16 vCPUs (Intel Xeon).", "r²SCAN relaxation (224 atoms): 602 s on 16 vCPUs (Intel Xeon).", "r²SCAN single point (224 atoms): 320 s on 60 vCPUs (AMD EPYC)."]}